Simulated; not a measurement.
{"formula": "KB5O7(OH)2·H2O", "space_group": "P2_1/c", "property": "orbital make-up of the electronic states", "method": {"name": "r²SCAN+rVV10, with Löwdin's projections of the states", "program": "our DFT code", "known_error": "In our tests on 61 crystals, our DFT code and VASP agreed within 0.05 eV on a centre and 1 point on a share nine times in ten, but another choice of orbitals often changes a share by 10 to 60% of itself, and typically moves a centre by 0.1 eV, or by 0.3 for an early metal's d and 0.7 for a metal's p."}, "notes": ["Our DFT code projects the states on free atoms' orbitals, made orthogonal by Löwdin's method, and our own script averages over energy, so counts and shares are approximate.", "A shell's centre is the mean energy of the middle 80% of its filled states, over all its element's atoms, and its marks are the means around their 10% and 90% points. Its count includes its share of the bonds, so a formally empty shell has one too.", "What a shell has below the lowest energy that is counted, as in the 2s bands of N, O and F, is left out, so its count can be short.", "Energies are from the valence-band top, and states are counted down to −12 eV, or −17 for K 3p. A shell may have gaps between its marks, so its centre is a mean and needn't be a level. Weight in a distant band can pull a mark far out, and the centre too.", "The shares of the highest filled and the lowest empty state are means over any states that are degenerate with them. Those within 0.3 eV can differ, since a flatter band nearby can outweigh that state.", "The remaining notes are on the crystal's structure and ground state.", "The gap in r²SCAN+rVV10 is typically 20 to 30% too narrow, by our tests."], "caution": "Some of these results are doubtful; see the notes after them.", "structure": {"cell": {"a": 9.415, "b": 7.384, "c": 11.275, "beta": 97.55}, "sites": [["K", "4e", 0.1705, 0.068, 0.2331], ["H", "4e", 0.4057, 0.1784, 0.4848], ["H", "4e", 0.4071, 0.6925, 0.78], ["H", "4e", 0.4431, 0.6572, 0.6071], ["H", "4e", 0.4596, 0.0664, 0.7238], ["B", "4e", 0.068, 0.6917, 0.0656], ["B", "4e", 0.1329, 0.0921, 0.9281], ["B", "4e", 0.2041, 0.5497, 0.2451], ["B", "4e", 0.2485, 0.0242, 0.5372], ["B", "4e", 0.3297, 0.6133, 0.4501], ["O", "4e", 0.042, 0.1981, 0.986], ["O", "4e", 0.1062, 0.6854, 0.1851], ["O", "4e", 0.1202, 0.0775, 0.8081], ["O", "4e", 0.1387, 0.5909, 0.9884], ["O", "4e", 0.2358, -0.0021, 1.0023], ["O", "4e", 0.2776, 0.05, 0.6574], ["O", "4e", 0.3134, 0.6385, 0.33], ["O", "4e", 0.3189, 0.1098, 0.4557], ["O", "4e", 0.4377, 0.6975, 0.5208], ["O", "4e", 0.4432, 0.5895, 0.7371]], "relaxed_in": "r²SCAN+rVV10", "starting_structure": "a measured one from the Crystallography Open Database"}, "values": {"filled_shells": {"K 3p": {"electrons_per_atom": 6.0, "centre_eV": -10.18, "lower_mark_eV": -10.2, "upper_mark_eV": -10.1}, "H 1s": {"electrons_per_atom": 0.4, "centre_eV": -5.93, "lower_mark_eV": -7.4, "upper_mark_eV": -3.3}, "B 2p": {"electrons_per_atom": 1.1, "centre_eV": -4.65, "lower_mark_eV": -7.2, "upper_mark_eV": -2.0}, "O 2p": {"electrons_per_atom": 4.9, "centre_eV": -2.8, "lower_mark_eV": -7.1, "upper_mark_eV": -0.4}}, "shares_within_0.3_eV_of_the_valence_band_top_percent": {"O 2p": 97, "B 2p": 1, "the rest": 2}, "shares_within_0.3_eV_of_the_conduction_band_bottom_percent": {"H 1s": 14, "B 2p": 2, "O 2p": 2, "the rest": 81}, "shares_of_the_highest_filled_state_percent": {"O 2p": 98, "B 2p": 1, "the rest": 1}, "shares_of_the_lowest_empty_state_percent": {"H 1s": 14, "B 2p": 1, "O 2p": 1, "the rest": 84}}, "ground_state": {"method": "r²SCAN+rVV10", "program": "our DFT code", "energy_above_hull_meV_per_atom": 0, "magnetic_order": "none"}, "notes_on_the_results": {"notes": ["The highest energy at which K 3p holds most of the states is −10.10 eV, and the next band begins 1.50 eV above that.", "The rest of the states lies in shells that aren't named, such as most elements' outer s, or in no orbital, as between the atoms. At the conduction-band bottom it is so large that the named shells are a poor description. Most metals' empty p shells aren't projected on, so their neighbours' counts and shares take in part of that weight."]}, "run_times": {"this_property": ["Our DFT code, r²SCAN+rVV10 single point with density of states (80 atoms, 36 k-points, 240-point k-mesh for the density of states): 4.2 min on 16 vCPUs (AMD EPYC)."]}}